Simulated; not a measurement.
{"material": "amorphous Si₅₄P₃₀Ti₁₆ oxide", "nominal_atomic_percent": {"O": 68.25, "P": 9.52, "Si": 17.14, "Ti": 5.08}, "how_its_cells_were_made": "The learned potential PET-MAD-S 1.6 cooled 6 melts of about 101 atoms (starting temperature 3700 to 4500 K) at 82 to 98 K/ps, with its pressure corrected to DFT's, to 45% of their starting temperature, and then to 300 K in a few ps. VASP, in r²SCAN+rVV10 without spin, then relaxed each glass's atoms and volume at 0 K. Springs kept the hot anions from pairing. So fast a quench leaves more disorder than a real glass has, and the composition may really crystallise or unmix.", "cell": "Number 4 of 6. One cell's values scatter about the glass's.", "atoms_in_the_cell": {"O": 66, "P": 8, "Si": 17, "Ti": 6}, "structure": {"method": "A learned potential's quench, last relaxed in r²SCAN+rVV10 by our DFT code.", "cubic_cell_side_angstrom": 10.955, "positions_angstrom": {"O": [[5.02, 3.5, 9.54], [7.86, 2.98, 0.9], [5.9, 0.19, 5.68], [9.6, 5.41, 4.45], [7.58, 4.54, 3.03], [0.71, 5.31, 0.33], [3.49, 4.0, 5.53], [1.68, 1.72, 6.01], [9.65, 10.18, 1.05], [5.88, 0.78, 3.29], [3.87, 1.32, 4.63], [8.47, 1.21, 2.8], [8.49, 8.05, 8.16], [2.76, 1.41, 2.13], [6.86, 10.8, 0.73], [1.86, 3.35, 3.78], [9.38, 3.91, 7.33], [0.76, 0.32, 10.61], [2.31, 9.34, 9.49], [9.41, 8.57, 3.19], [7.03, 5.03, 9.36], [6.53, 8.62, 10.01], [7.64, 7.07, 4.19], [2.97, 2.72, 10.9], [9.93, 9.72, 9.46], [2.84, 3.02, 8.16], [2.22, 0.59, 8.4], [4.85, 7.21, 2.71], [9.42, 10.16, 6.89], [2.9, 5.05, 9.81], [5.48, 5.38, 4.4], [7.71, 8.42, 1.35], [9.16, 1.09, 10.43], [4.26, 7.49, 5.35], [1.28, 7.11, 9.56], [0.55, 4.84, 8.66], [0.39, 8.52, 7.67], [6.94, 10.12, 7.98], [7.21, 2.48, 9.44], [5.05, 1.85, 1.04], [0.89, 9.34, 2.15], [9.13, 2.58, 4.77], [10.95, 1.27, 3.63], [4.75, 5.61, 7.1], [3.38, 0.32, 10.87], [3.28, 9.03, 2.91], [1.27, 5.27, 5.35], [7.82, 9.41, 4.96], [3.03, 5.63, 3.69], [10.18, 7.61, 0.78], [5.07, 9.08, 1.21], [7.38, 4.77, 5.67], [0.28, 2.29, 8.18], [9.64, 3.56, 9.91], [5.98, 2.62, 5.01], [3.02, 7.67, 7.61], [9.77, 7.76, 5.41], [9.89, 3.2, 2.49], [6.33, 3.46, 7.42], [0.33, 6.22, 2.73], [9.23, 5.33, 1.18], [3.1, 7.47, 0.85], [8.01, 1.47, 6.92], [1.36, 8.06, 4.32], [1.87, 10.5, 4.22], [5.75, 7.89, 7.6]], "P": [[3.54, 1.57, 0.87], [6.43, 3.77, 8.94], [1.71, 9.22, 3.35], [5.37, 1.23, 4.72], [8.65, 8.25, 4.5], [2.4, 4.51, 4.6], [9.65, 1.98, 3.45], [3.97, 8.14, 1.8]], "Si": [[4.39, 6.49, 4.08], [10.17, 10.79, 10.62], [4.43, 7.2, 6.96], [1.38, 5.57, 9.85], [1.76, 8.19, 8.5], [10.45, 3.66, 8.5], [1.76, 1.91, 7.61], [6.55, 9.19, 0.55], [6.95, 8.57, 8.45], [9.31, 8.71, 1.56], [8.63, 4.07, 1.91], [8.52, 2.53, 10.37], [2.13, 10.86, 9.86], [3.42, 3.56, 9.56], [7.99, 5.45, 4.33], [10.65, 6.13, 1.25], [9.82, 9.05, 7.99]], "Ti": [[8.17, 3.1, 6.29], [5.35, 4.36, 5.92], [0.13, 6.53, 4.48], [1.98, 1.39, 4.23], [7.7, 10.7, 6.49], [6.74, 1.25, 1.8]]}}, "density": {"method": "The volume that VASP's r²SCAN+rVV10 gave after the learned potential's quench.", "known_error": "It was 4% from the measured density (root mean square) in 45 oxide glasses and dense films.", "g_per_cm3": 2.61}, "thermal_conductivity": {"method": "Calculated by the harmonic theory of Allen and Feldman, in r²SCAN+rVV10 without spin, by our plane-wave PAW DFT code. That relaxed the cell's atoms again at its volume, to 0.003 eV/Å, and found its force constants by perturbation theory, at 500 eV and Γ. They were interpolated to 4×4×4 wavevectors, with the long-ranged forces of the Born charges. A mode's diffusivity sums its couplings to the others by the heat flux, and we gave that sum's delta function a Gaussian's standard deviation of 1.5 meV, which is four spacings of the lower half of the modes. The modes have Bose–Einstein statistics, and the structure is frozen at every temperature. Anharmonicity, the long free paths of sound waves, any electrons' heat and a film's interfaces are left out.", "known_error": "It usually reads low, and it failed its check on films. For about 55 bulk oxide glasses at room temperature, it gave a median 0.8 of the measured value, and 0.65 to 1.1 for eight in ten. About a quarter of those were measured as diffusivities, which we multiplied by our own heat capacities. For 19 oxide and nitride films the median was 0.8 too, but that range was 0.5 to 1.6, and it predicted the changes between one laboratory's films no better than assuming none. In–Zn and In–Ga–Zn oxides read 0.45 to 0.75, and no oxide of Hf or Zr could be checked. Other temperatures are nearly unchecked, and the cold values can be much lower still, as Si₃N₄'s was at 100 K.", "at_300_k_w_per_m_k": 0.849, "along_x_y_and_z_at_300_k_w_per_m_k": [0.968, 0.809, 0.772], "by_temperature_w_per_m_k": {"100 K": 0.435, "150 K": 0.597, "200 K": 0.708, "250 K": 0.788, "300 K": 0.849, "400 K": 0.935, "500 K": 0.99, "600 K": 1.03}}, "dielectric_response": {"method": "Perturbation theory in r²SCAN+rVV10 by our DFT code, on a shifted 2×2×2 mesh, with the ions' part from the harmonic modes at Γ. One soft mode can dominate that part in a cell.", "known_error": "These weren't themselves checked against measurements. In 356 oxide cells both constants were a median 2% above those of a method in VASP, whose static constant erred by about 25% against measured oxides. That one was 1.6 to 1.8 times too high for five of nine films with much La or Zr, and only 0.4 to 0.6 of the four highest measured constants, those of Nb₂O₅, SrTa₂O₆, LaLuO₃ and a bismuth borate.", "electronic_dielectric_constant": 2.71, "static_dielectric_constant": 6.47, "mean_born_charges_e": {"O": -1.79, "P": 3.91, "Si": 3.51, "Ti": 4.55}}, "run_times": ["r²SCAN+rVV10 relaxation, perturbation theory with a field and Allen–Feldman sums in our DFT code (97 atoms): 473 s on 16 vCPUs (AMD EPYC)."]}